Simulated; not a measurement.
{"formula": "Sc3FeSi3", "space_group": "Pnma", "property": "Bader charges", "method": {"name": "r²SCAN, with Bader's analysis of the density", "program": "our DFT code", "known_error": "In our tests on over 100 crystals, our DFT code's and VASP's mean charges of an element differed by 0.01 e in the median, and by about 0.3 e at most, in perchlorates, where our DFT code's match a calculation with all the electrons."}, "notes": ["Sites are numbered by element in the order of the structure's list, and are given only where an element's atoms differ by 0.05 e or more.", "A Bader charge is not an oxidation state: in a salt it's usually smaller, and in an alloy it also counts how the atoms share the space.", "Our own script averages the atoms' charges, and gives any maximum of the density on a bond between two like atoms of a non-metal or metalloid to those atoms.", "Electrons between the atoms, as in an electride, count as an atom's unless the density has a maximum there.", "The remaining notes are on the crystal's structure and ground state.", "r²SCAN puts the magnetic metals Cr, Fe and Co too low in energy beside many of their compounds, so one that has been made can seem unstable, most of all where that element is among its competing phases.", "r²SCAN can give a metal moments that are too large, or that the real one lacks, and can choose the wrong order."], "caution": "The crystal's structure or ground state is in some doubt; see the notes after the results.", "values": {"mean_charges_e": {"Sc": 1.49, "Fe": -0.38, "Si": -1.36}, "charges_of_unlike_sites_e": {"Si1": -1.61, "Si2": -1.27, "Si3": -1.22}, "mean_basin_volumes_Å3": {"Sc": 11.4, "Fe": 16.3, "Si": 22.4}}, "structure": {"cell": {"a": 11.738, "b": 3.928, "c": 10.229}, "sites": [["Sc", "4c", 0.0224, 0.25, 0.1215], ["Sc", "4c", 0.1027, 0.25, 0.4231], ["Sc", "4c", 0.3012, 0.25, 0.1643], ["Fe", "4c", 0.1769, 0.25, 0.885], ["Si", "4c", 0.0413, 0.25, 0.694], ["Si", "4c", 0.3225, 0.25, 0.5151], ["Si", "4c", 0.3412, 0.25, 0.7516]], "relaxed_in": "r²SCAN", "starting_structure": "a guess, made by putting other elements into another crystal's structure, and relaxing or resizing it with learned potentials"}, "ground_state": {"method": "r²SCAN", "program": "our DFT code", "energy_above_hull_meV_per_atom": 17, "magnetic_order": "antiferromagnetic"}, "notes_on_the_results": {"notes": ["The remaining notes are on the crystal's structure and ground state.", "Another structure of this formula, one built by analogy with a form of Sc₃NiSi₃, in space group C2/m, lies 15 meV per atom below the crystal."]}, "run_times": {"this_property": ["Our DFT code, r²SCAN single point with Bader charges (56 atoms, 112 k-points, spin-polarised): 6.9 min on 16 vCPUs (AMD EPYC)."]}}